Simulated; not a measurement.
{"formula": "BiSbS3", "space_group": "Pnma", "property": "barrier to an ion's migration", "of": {"ion": "S", "charge": -2, "mechanism": "vacancy", "path": "the easiest"}, "method": {"name": "HSE06 in a supercell, on paths from nudged elastic bands in the learned potential PET-MAD", "program": "The DFT code, with UPET 0.3.1 and ASE 3.30 for the paths", "known_error": "In our tests on 21 barriers of charged defects in insulators, nearly all of them vacancies, HSE06 missed the measured one by 0.16 eV on average and was too low in 17, where r²SCAN missed by 0.13 eV."}, "notes": ["The barrier is the least energy, above the lowest form of one isolated vacancy, at which the hops that were found join into an endless path. The energy to make the vacancy, its binding to other defects, and zero-point motion are left out.", "The potential's own figures come from structures that the learned potential PET-MAD relaxed and DFT didn't. The potential was trained on r²SCAN, and has no notion of charge.", "HSE06 samples the supercell's whole zone with one special k-point.", "An element's sites are numbered in the order in which the structure lists them.", "The search follows a limited number of forms and hops, and can miss a lower path.", "Fixed settings of the search for hops, unless a run says otherwise: BFGS relaxes the defect's forms to 0.015 eV/Å or for 150 steps, whichever comes first. Each hop is first relaxed halfway along, in up to 5 of the roomiest ways past the atoms in between. Only hops that may bear on a barrier, and a few more, get a band, by one of those ways. Another way gets one only if its middle lies below that band's top, so a lower way can be missed. A band starts with 5 to 9 images between its ends, and has springs of 1 eV/Å² and the improved tangent. FIRE moves it to 0.3 eV/Å or for 25 steps, and then, with its top image climbing and looser limits for the others, to 0.04 eV/Å or for 80 steps. A band that passes a resting place is split there. A top image that hasn't settled is then moved on its own, by BFGS. A hop is given up if its ends relax to other places, if over 0.12 eV/Å is left on its top image, or if an atom jumps over 2.2 Å between images. In a larger cell BFGS relaxes each form and saddle to 0.01 eV/Å or for 110 steps, with a saddle kept from moving along its unstable mode, or along its band if none is found. It counts as lost there if its fastest atom's distance to one of its 4 nearest neighbours changes by over 0.3 Å. Any band still running 120 minutes into the search is stopped, and so is any relaxation at 180 minutes.", "Fixed settings of the denser bands in PET-MAD: up to 12 hops that still have no saddle, and may decide the easiest path or the barrier that was asked for, get such bands from two starts, and keep the lower. Those have 7 to 35 images between their ends, whatever number the run has set, and springs of 5 eV/Å². FIRE moves them whole for up to 250 steps, and only then do their top images climb, by BFGS. They are given up 220 minutes into the search, and in this potential the search's other two limits on time are 180 minutes longer than usual.", "Fixed settings of DFT's correction of a hop: it takes up to 10 quasi-Newton steps, which start from the potential's force constants and move no atom over 0.2 Å. They end once the next is predicted to change the energy by under 0.02 eV, or 0.06 after the last that is allowed, and that change is added. A saddle whose first forces reach 0.15 eV/Å (rms) is also tested by a step off it, if any step is left. HSE06 takes its own such steps after the semilocal functional's, from that one's geometry and force constants wherever it has settled the cell.", "The values leave out spin–orbit coupling.", "The remaining notes are on the crystal's structure and ground state.", "Without spin–orbit coupling, the gap in r²SCAN+rVV10 of a compound of Pb, Bi or Po can be far wider than the real one, as it is in PbTe and Bi₂Te₃.", "With spin–orbit coupling a gap in r²SCAN+rVV10 is usually too narrow, so it needn't be nearer the real one than the gap without."], "caution": "Some of these results are doubtful; see the notes after them.", "values": {"barrier_eV": 0.56, "path_crosses_the_crystal": "along b", "hops_calculated_in_DFT": [{"between": "S2 and S3", "length_Å": 3.54, "saddle_above_the_lowest_form_eV": 0.56}], "energy_above_the_lowest_form_eV": {"S2": 0.0, "S3": 0.23}, "neighbours_of_the_moving_ion": {"at_the_limiting_saddle": "1 Sb at 2.54 Å and 1 Bi at 2.57 Å", "nearest_other_atom_there": "S at 3.12 Å", "nearest_Sb_there_had_they_not_moved": "3.03 Å", "nearest_Sb_when_it_is_on_its_lattice_site": "2 at 3.41 Å"}, "by_the_learned_potential_alone": {"barrier_without_size_correction_eV": 0.57, "energies_along_the_limiting_hop_without_size_correction_eV": [0.0, 0.13, 0.35, 0.53, 0.57, 0.49, 0.3, 0.19, 0.14], "limiting_hop_bows_by_Å": 0.3}}, "structure": {"cell": {"a": 11.317, "b": 3.932, "c": 11.14}, "sites": [["Bi", "4c", 0.0083, 0.25, 0.1695], ["Sb", "4c", 0.3481, 0.25, 0.9595], ["S", "4c", 0.0501, 0.25, 0.624], ["S", "4c", 0.2069, 0.25, 0.3097], ["S", "4c", 0.3775, 0.25, 0.56]], "relaxed_in": "r²SCAN+rVV10", "starting_structure": "a calculated one from the Materials Project"}, "ground_state": {"method": "r²SCAN+rVV10", "program": "dft", "energy_above_hull_meV_per_atom": 2, "magnetic_order": "none"}, "notes_on_the_results": {"notes": ["The supercell has 60 atoms and repeats every 11.1 Å, with the crystal's lattice held. The vacancy is made by removing S²⁻, against a uniform background charge, so no polaron goes with it. The lattice is r²SCAN+rVV10's, and HSE06's own could give another barrier. Nothing is added to HSE06 for the dispersion forces that the ground state's method has. The potential has no notion of charge, so its own energies may be those of another charge.", "As the potential relaxes it in this supercell, without DFT, the vacancy is lowest at S2. It is 0.13 eV higher at S3 and 0.43 eV higher at S1.", "The barrier isn't corrected for the strain between the defect and its periodic copies, which is often worth 0.1 eV. The potential's correction, from a cell of 240 atoms (19.8 Å), wasn't applied, since its energies shift there against each other by up to 0.12 eV, which for an anion's vacancy may come from a change of its charge in the potential, and not from strain. By a sum over point charges, the charge's interaction with its copies makes the barrier too high by about 0.5 eV divided by the static permittivity, which wasn't calculated.", "For comparison, r²SCAN+rVV10 by the DFT code puts the limiting saddle 0.55 eV above the same form of the vacancy, in the same supercell, where HSE06 has 0.56.", "On the vacancy as r²SCAN+rVV10 had relaxed it, HSE06 found forces of 0.20 eV/Å (rms), and took 1 step, which moved atoms by up to 0.07 Å. On the saddle as r²SCAN+rVV10 had relaxed it, HSE06 found forces of 0.20 eV/Å (rms), and took 1 step, which moved atoms by up to 0.07 Å.", "Of 13 candidate hops, the potential has a finished band for 9. With no correction for the cell's size, it has the limiting hop's top at 0.57 eV. The lowest hops that this calculation left to the potential are one from S2 to S1, of 3.59 Å, with its top at 0.86 eV; one from S2 to S3, of 3.39 Å in the ac plane, at 0.91 eV; one from S3 to S3, of 3.65 Å, at 0.98 eV. Those with no finished band include one from S3 to S1, of 3.77 Å in the ac plane, whose roughly relaxed middle lies at 2.03 eV.", "To the potential this lattice is squeezed, with a mean pressure of 1.0 GPa, which can shift its own values.", "In the supercell the potential has 0.57 eV for the saddle that limits its own easiest path, and on the same structures, with no atom moved, a second potential, PET-OMat, has 0.50 eV."]}, "run_times": {"this_property": ["HSE06 single point, 10 runs: from 36 s (20 atoms, 12 k-points) to 2.2 min (59 atoms, 1 k-point, charged cell) on 16 vCPUs, summing to 13 min.", "The learned potential PET-MAD, relaxations and nudged elastic bands for a vacancy's hops, then single points of the smaller cell in PET-OMat (59 atoms, at least 9 paths, minima and saddles relaxed again with 239 atoms): 9.5 min on 16 vCPUs (AMD EPYC).", "The learned potential PET-MAD, finite-difference Hessian to precondition DFT's steps, 3 runs (59 atoms): 33 to 41 s each on 4 vCPUs (Intel Xeon), summing to 1.9 min.", "r²SCAN+rVV10 single point, 10 runs (59 atoms, 1 k-point, charged cell): 18 to 42 s each on 4 vCPUs, summing to 5.5 min.", "Together these used 6.6 vCPU-hours."]}}